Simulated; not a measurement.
{"what": "The passage of one N atom through monolayer h-BN with a single B vacancy whose 3 rim atoms are replaced by O.", "series": ["Non-metal atoms through monolayer h-BN with a single B vacancy whose 3 rim atoms are replaced by O (the atom changes)", "N atoms through openings in monolayer h-BN (the opening changes)"], "method": "Plane-wave PAW DFT in VASP 6.6.1, with Gaussian smearing of 0.01 eV, and a correction of the energy for the cell's dipole. Structures, and every value that names no other method, are from r²SCAN+rVV10 on Γ alone, at its own lattice constant. Structures, paths and vibrations are on quicker settings (450 eV, coarser grids and softer datasets), and the values under energies are single points at 500 eV. At each minimum and top the next lower total moment was tried too. So was the next higher, if the free guest and the empty sheet have that much, if moments were opposed, or if the gap for turning a spin was under 1.2 eV. Where a low-lying state had two or more unpaired electrons on separate atoms, one start with those opposed was tried as well. The values of HSE06+D3(BJ), rev-vdW-DF2, RPBE+D3(0) are single points at those structures, from r²SCAN+rVV10's lowest spin state and any of another total within 0.4 eV, and not their own minima or saddles. D3 is added by the library dftd3, with no three-body term. The periodic cell is neutral, with one guest, and the sheet free-standing, with no substrate or field. Spin is collinear, with no spin–orbit coupling. Energies are static, with no zero-point or thermal terms, except where they say so.", "search": "The learned potential PET-MAD-S 1.6 proposed the structures: it dropped the atom on up to ten spots of each face (or of one, where they're alike) and put it at 16 random places in the sheet, all within 2.3 Å of the defect's middle, and relaxed 6 ways through, of which 1 had its minima relaxed in DFT. The minima and tops given here were then relaxed in r²SCAN+rVV10, with every atom free and the cell fixed, by our own optimiser. A hop's images were roughly relaxed across it, each with a spring to its proposed place, and its saddle was then converged with no spring. A saddle's order was tested only in the guest's own vibrations. The atom was also dropped into the widest channel in r²SCAN+rVV10 itself, and straight over the potential's best landing if that lay within the sheet and no other drop had reached it. The path is the lowest over all those hops, which may be joined through copies by symmetry. Hops that looked far lower than the highest weren't climbed. No path was tried on which the atom stays behind in place of one of the sheet's, or carries one away, so a lower route may exist.", "lab_check": "This kind missed its only measured barrier: r²SCAN+rVV10 gives 4.2 eV for H through flat graphene, four times the 1.0 eV that one lab infers for it (Sun et al., arXiv:1912.09220), perhaps of another process. H's binding to graphene is within 3% of a value inferred from its lifetime on graphite, and Si's bond in graphene's vacancy within 4% of its imaged length. Six of seven observed sites or moments are right. The exception is H on h-BN, which is seen on B in a thin film, and here rests unbonded. Nothing is checked for the chalcogenides, or for a barrier at a defect.", "known_errors": "The search can miss a lower path or minimum. Two random cases that were searched again, harder and from another seed, gave the same within 1 meV, which is too few to say how often. The cell's size is still untested for atoms. The other functionals are at the main one's lattice constant, so part of their spread is strain. In graphene and h-BN, RPBE gains about 0.8 eV for each Å by which the sheet's bonds lengthen in all, which can be most of a low barrier, and rev-vdW-DF2 a third of that. ", "definitions": "A minimum counts if the guest has pulled none of the sheet's atoms from its place and lies within 3.1 Å of the defect's axis, or else only where no other was found. A landing is the lowest such one that an atom dropped from that side relaxed into, which can lie within the sheet, or any lower one on the paths at over 0.5 Å from the middle on that side, if the way from there has the same top. A barrier is the path's top over that landing, so it leaves out the energy to get away again afterwards. The binding energy is the free atom's and the empty sheet's, less that of the deepest minimum that counts, which needn't lie on the path. A height is over the sheet's middle plane, as that lies about the atom. ", "empty_sheet": {"cell": "O3B35N33", "lattice_constant_A": 2.498, "faces_are_alike": true, "widest_straight_channel_radius_to_the_nuclei_A": 1.54, "buckling_A": 0.01, "cell_moment_muB": 0, "gap_between_the_cells_levels_at_Γ_eV": {"r²SCAN+rVV10": 5.28, "HSE06+D3(BJ)": 5.75}, "about": "It was relaxed from the lowest form that an earlier search, in our DFT code, had found from starts near the plain cut. One whose atoms have hopped to other sites could be lower.", "largest_move_as_the_opening_relaxed_A": 0.1}, "free_atom_moment_muB": {"r²SCAN+rVV10": 3.0, "HSE06+D3(BJ)": 3.0, "rev-vdW-DF2": 3.0, "RPBE+D3(0)": 3.0}, "outcome": "A trap lies on the path, out of which the atom has to climb about 1.3 eV in r²SCAN+rVV10, more than the barrier from above. The highest hop stays outside the sheet, on one face, so the crossing itself is easier than the barrier. In r²SCAN+rVV10 the top lies 0.9 eV over the free atom, so a landed atom leaves the sheet more easily than it passes, unless leaving has as high a barrier, which wasn't calculated. The top isn't a saddle, but the lowest point nearby at which the states of 1 and 3 μB cross in r²SCAN+rVV10, so this path changes its total spin there, and no rate is given. Only those two were calculated there. Each functional's energy is the mean of the two, with the weights at which r²SCAN+rVV10's forces cancel, and the top's moments, gaps and charge are those of the state of 1 μB. The guest is one of the sheet's own elements, so it can fill an empty site, or change places with one of the sheet's atoms. Only its own passage was searched, and such an exchange may be far easier, so no rate is given.", "energies": {"barrier_from_above_eV": {"r²SCAN+rVV10": 0.97, "HSE06+D3(BJ)": 1.08, "rev-vdW-DF2": 0.66, "RPBE+D3(0)": 0.72}, "binding_energy_eV": {"r²SCAN+rVV10": 0.43, "HSE06+D3(BJ)": 0.43, "rev-vdW-DF2": 0.81, "RPBE+D3(0)": 0.77}, "top_over_the_free_atom_eV": {"r²SCAN+rVV10": 0.87, "HSE06+D3(BJ)": 1.01, "rev-vdW-DF2": 0.56, "RPBE+D3(0)": 0.64}, "top_over_the_deepest_minimum_eV": {"r²SCAN+rVV10": 1.3, "HSE06+D3(BJ)": 1.44, "rev-vdW-DF2": 1.37, "RPBE+D3(0)": 1.41}, "deepest_minimum_over_half_a_molecule_of_N₂_eV": {"r²SCAN+rVV10": 4.35, "HSE06+D3(BJ)": 4.45, "rev-vdW-DF2": 4.3, "RPBE+D3(0)": 4.26}, "top_over_half_a_molecule_of_N₂_eV": {"r²SCAN+rVV10": 5.64, "HSE06+D3(BJ)": 5.89, "rev-vdW-DF2": 5.67, "RPBE+D3(0)": 5.67}, "deepest_minimum_over_an_adatom_on_the_perfect_sheet_eV": {"r²SCAN+rVV10": -0.25, "HSE06+D3(BJ)": -0.22, "rev-vdW-DF2": -0.3, "RPBE+D3(0)": -0.36}, "top_over_an_adatom_on_the_perfect_sheet_eV": {"r²SCAN+rVV10": 1.05, "HSE06+D3(BJ)": 1.22, "rev-vdW-DF2": 1.07, "RPBE+D3(0)": 1.06}}, "agreement": {"barrier_from_above": "The 4 functionals span 0.42 eV (43% of r²SCAN+rVV10's value), and agree on the sign.", "binding_energy": "The 4 functionals span 0.38 eV (88% of r²SCAN+rVV10's value), and agree on the sign.", "top_over_the_free_atom": "The 4 functionals span 0.45 eV (52% of r²SCAN+rVV10's value), and agree on the sign."}, "landing_from_above": {"height_A": 2.65, "nearest_neighbours_A": {"O": [3.07, 3.07, 3.08]}, "moment_in_the_guest's_paw_sphere_muB": 2.07, "guest_bader_charge_e": -0.01, "largest_move_of_a_sheet_atom_A": 0.03, "cell_moment_muB": {"r²SCAN+rVV10": 3.0, "HSE06+D3(BJ)": 3.0, "rev-vdW-DF2": 3.0, "RPBE+D3(0)": 3.0}, "gap_between_the_cells_levels_at_Γ_eV": {"r²SCAN+rVV10": 3.18, "HSE06+D3(BJ)": 4.23}}, "deepest_minimum": {"height_A": 1.33, "nearest_neighbours_A": {"N": [1.42], "B": [1.46]}, "moment_in_the_guest's_paw_sphere_muB": 0.66, "guest_bader_charge_e": -0.76, "largest_move_of_a_sheet_atom_A": 1.12, "sheet_bonds_opened": ["B–N from 1.45 to 2.19 Å"], "cell_moment_muB": {"r²SCAN+rVV10": 1.0, "HSE06+D3(BJ)": 1.0, "rev-vdW-DF2": 1.0, "RPBE+D3(0)": 1.0}, "gap_between_the_cells_levels_at_Γ_eV": {"r²SCAN+rVV10": 2.06, "HSE06+D3(BJ)": 3.21}}, "top_of_the_path": {"height_A": 1.8, "nearest_neighbours_A": {"B": [1.67]}, "moment_in_the_guest's_paw_sphere_muB": 0.91, "guest_bader_charge_e": -0.44, "largest_move_of_a_sheet_atom_A": 0.35, "cell_moment_muB": {"r²SCAN+rVV10": 1.0, "HSE06+D3(BJ)": 1.0, "rev-vdW-DF2": 1.0, "RPBE+D3(0)": 1.0}, "largest_opposed_moments_in_the_atoms'_spheres_muB": {"r²SCAN+rVV10": [0.91, -0.18], "HSE06+D3(BJ)": [0.91, -0.2], "rev-vdW-DF2": [0.85, -0.14], "RPBE+D3(0)": [0.86, -0.14]}, "gap_between_the_cells_levels_at_Γ_eV": {"r²SCAN+rVV10": 0.96, "HSE06+D3(BJ)": 1.92}, "energy_of_deforming_the_sheet_alone_eV": 0.56}, "lower_minimum_with_an_atom_of_the_sheet_out_of_its_place": {"under_the_deepest_that_counts_on_the_quicker_settings_eV": 0.56, "height_A": 0.38, "from_the_axis_A": 1.61, "nearest_neighbours_A": {"O": [1.31], "B": [1.47, 1.47]}, "sheet_bonds_opened": ["B–O from 1.37 to 2.40 Å", "B–O from 1.37 to 2.40 Å"]}, "path": {"about": "From above to below, in r²SCAN+rVV10 on the quicker settings. Energies count from the landing from above, and the images' include the smearing's entropy. Images are only roughly relaxed, on springs, and can lie a few per cent over a saddle. Of two humps in a hop that mirror each other only one was climbed.", "steps": [{"minimum_eV": 0.0, "height_A": 2.65, "nearest_neighbours_A": {"O": [3.07, 3.07, 3.08]}}, {"hop": "climbed", "top_eV": 0.96, "images_height_A": [2.65, 2.57, 2.51, 2.48, 2.44, 2.34, 1.8, 1.57, 1.43, 1.36, 1.26, 1.03], "images_eV": [0.0, 0.0, 0.02, 0.04, 0.06, 0.12, 0.96, -0.05, -0.18, -0.12, 0.1, 0.4], "images_cell_moment_muB": [3.0, 3.0, 3.0, 3.0, 3.0, 3.0, 1.0, 1.0, 1.0, 1.0, 1.0, 1.0], "its_top_is_a_crossing_of_the_states_of_muB": [1, 3], "its_dips_relaxed": [{"minimum_eV": -0.21, "height_A": 1.45, "nearest_neighbours_A": {"B": [1.5], "N": [1.53]}}]}, {"minimum_eV": 0.4, "height_A": 1.03, "nearest_neighbours_A": {"N": [1.54], "B": [1.61, 1.61, 1.65]}}, {"hop": "climbed", "top_eV": 0.6, "images_height_A": [1.03, 0.74, 1.01, 0.93, 0.62, -0.15, -0.86, -1.15, -1.32, -1.34, -1.17, -1.03], "images_eV": [0.4, 0.21, 0.26, 0.19, 0.4, 0.6, 0.35, 0.06, -0.16, -0.02, 0.16, 0.4], "images_cell_moment_muB": [1.0, 1.0, 1.0, 1.0, 1.0, 1.0, 1.0, 1.0, 1.0, 1.0, 1.0, 1.0], "its_dips_relaxed": [{"minimum_eV": -0.21, "height_A": 0.15, "nearest_neighbours_A": {"B": [1.48, 1.5, 1.64], "N": [1.53]}}, {"minimum_eV": -0.34, "height_A": 1.33, "nearest_neighbours_A": {"N": [1.42], "B": [1.46]}}]}, {"minimum_eV": 0.4, "height_A": -1.03, "nearest_neighbours_A": {"N": [1.54], "B": [1.61, 1.61, 1.65]}}, {"hop": "a copy of another by symmetry", "top_eV": 0.96, "images_height_A": [-1.03, -1.26, -1.36, -1.43, -1.57, -1.8, -2.34, -2.44, -2.48, -2.51, -2.57, -2.65], "images_eV": [0.4, 0.1, -0.12, -0.18, -0.05, 0.96, 0.12, 0.06, 0.04, 0.02, 0.0, 0.0], "images_cell_moment_muB": [1.0, 1.0, 1.0, 1.0, 1.0, 1.0, 3.0, 3.0, 3.0, 3.0, 3.0, 3.0], "its_top_is_a_crossing_of_the_states_of_muB": [1, 3], "its_dips_relaxed": [{"minimum_eV": -0.21, "height_A": -1.45, "nearest_neighbours_A": {"B": [1.5], "N": [1.53]}}]}, {"minimum_eV": 0.0, "height_A": -2.65, "nearest_neighbours_A": {"O": [3.07, 3.07, 3.08]}}], "crosses_this_far_from_the_axis_A": 1.9}, "structures": {"about": "Cartesian positions in Å, from r²SCAN+rVV10, of the guest and then of 24 of the sheet's atoms about its way.", "cell": [[14.99, 0.0, 0.0], [-7.495, 12.982, 0.0], [0.0, 0.0, 14.0]], "empty": ["O 1.33 -0.77 0.00", "B -1.22 2.17 0.00", "O 0.00 1.54 0.00", "B -2.50 4.33 0.00", "N -1.25 3.61 0.00", "B 1.27 -2.14 0.00", "B 2.49 -0.03 0.00", "B 1.22 2.17 0.00", "N 2.46 1.42 0.00", "B 0.00 4.33 0.00", "N 1.25 3.61 0.00", "B 3.72 2.15 0.00", "B -5.00 0.00 0.00", "N -3.75 -0.72 0.00", "N -4.99 1.44 0.00", "B -3.75 -2.17 0.00", "N -2.50 -2.89 0.00", "B -2.49 -0.03 0.00", "O -1.33 -0.77 0.00", "B -3.72 2.15 0.00", "N -2.46 1.42 0.00", "N -3.74 3.60 0.00", "B -1.27 -2.14 0.00", "N 0.00 -2.84 0.00"], "landing_from_above": ["N 0.00 0.01 2.63", "O 1.33 -0.77 -0.03", "B -1.22 2.17 -0.01", "O 0.00 1.54 -0.03", "B -2.50 4.33 0.00", "N -1.25 3.61 0.00", "B 1.27 -2.14 -0.02", "B 2.49 -0.03 -0.02", "B 1.22 2.17 -0.02", "N 2.46 1.42 -0.01", "B 0.00 4.33 0.00", "N 1.25 3.61 -0.01", "B 3.72 2.15 0.00", "B -5.00 0.00 0.01", "N -3.75 -0.72 0.00", "N -4.98 1.44 0.01", "B -3.75 -2.17 0.01", "N -2.50 -2.89 0.00", "B -2.49 -0.03 -0.01", "O -1.34 -0.77 -0.02", "B -3.72 2.15 0.00", "N -2.46 1.42 -0.01", "N -3.74 3.60 0.00", "B -1.27 -2.14 -0.01", "N 0.00 -2.84 -0.01"], "deepest_minimum": ["N -1.88 1.75 1.95", "O 1.33 -0.75 0.08", "B -0.92 2.38 1.06", "O 0.23 1.68 0.87", "B -2.48 4.31 0.37", "N -1.17 3.66 0.45", "B 1.26 -2.12 0.12", "B 2.49 -0.02 0.00", "B 1.32 2.23 0.25", "N 2.50 1.43 -0.01", "B 0.04 4.36 0.08", "N 1.29 3.64 -0.02", "B 3.75 2.16 -0.18", "B -5.03 -0.02 -0.10", "N -3.80 -0.76 0.01", "N -5.02 1.42 0.02", "B -3.78 -2.19 -0.13", "N -2.52 -2.89 -0.01", "B -2.64 -0.14 0.56", "O -1.45 -0.83 0.68", "B -3.82 2.11 0.46", "N -2.78 1.24 0.99", "N -3.73 3.57 0.43", "B -1.31 -2.15 0.29", "N -0.02 -2.82 0.19"], "top_of_the_path": ["N -1.59 1.86 1.94", "O 1.34 -0.77 -0.04", "B -1.19 2.17 0.34", "O 0.03 1.54 0.06", "B -2.49 4.33 0.09", "N -1.24 3.63 0.13", "B 1.27 -2.14 -0.02", "B 2.49 -0.03 -0.05", "B 1.22 2.17 0.03", "N 2.47 1.42 -0.04", "B 0.00 4.34 0.06", "N 1.25 3.62 0.05", "B 3.72 2.15 -0.04", "B -5.00 0.00 -0.01", "N -3.76 -0.73 -0.01", "N -4.99 1.44 0.01", "B -3.76 -2.18 -0.02", "N -2.51 -2.89 -0.01", "B -2.50 -0.06 0.07", "O -1.34 -0.77 0.10", "B -3.74 2.16 0.07", "N -2.48 1.41 0.08", "N -3.74 3.60 0.09", "B -1.27 -2.15 0.03", "N 0.00 -2.84 0.00"]}, "run_times": ["r²SCAN+rVV10 relaxations of the perfect sheet's unit in VASP, at eight lattice constants (2 atoms): 412 s on 8 vCPUs (AMD EPYC).", "r²SCAN+rVV10 relaxation in VASP, with any trials of other spin states, 9 runs (71 to 72 atoms): 253 to 6,365 s each on 16 vCPUs (AMD EPYC, Intel Xeon).", "a search for resting places and paths, by the learned potential PET-MAD-S 1.6 (72 atoms): 1,136 s on 8 vCPUs (AMD EPYC).", "r²SCAN+rVV10 relaxation of one image across its path, in VASP, 29 runs (72 atoms): 1,006 to 3,984 s each on 16 vCPUs (AMD EPYC, Intel Xeon).", "r²SCAN+rVV10 search for the lowest crossing of two spin states, in VASP, 2 runs (72 atoms): 8,316 to 15,567 s each on 16 vCPUs (AMD EPYC, Intel Xeon).", "r²SCAN+rVV10 search for a saddle in VASP, with the guest's vibrations and any trials of other spin states there (72 atoms): 3,692 s on 16 vCPUs (AMD EPYC).", "single points in VASP, with any trials of other spin states, by r²SCAN+rVV10, rev-vdW-DF2, RPBE+D3(0), 5 runs (71 to 72 atoms): 409 to 2,189 s each on 16 vCPUs (AMD EPYC).", "single points in VASP, with any trials of other spin states, by r²SCAN+rVV10, HSE06+D3(BJ), 5 runs (71 to 72 atoms): 275 to 1,049 s each on 32 vCPUs (AMD EPYC, Intel Xeon).", "single points in VASP, with any trials of other spin states, by r²SCAN+rVV10 (71 atoms): 218 s on 16 vCPUs (AMD EPYC).", "single points in VASP, with any trials of other spin states, by r²SCAN+rVV10, rev-vdW-DF2, RPBE+D3(0), 2 runs (1 to 2 atoms): 128 to 479 s each on 8 vCPUs (AMD EPYC).", "single points in VASP, with any trials of other spin states, by r²SCAN+rVV10, HSE06+D3(BJ), 2 runs (1 to 2 atoms): 149 to 303 s each on 8 vCPUs (AMD EPYC).", "single points in VASP, with any trials of other spin states, by r²SCAN+rVV10 (1 atoms): 145 s on 8 vCPUs (AMD EPYC).", "r²SCAN+rVV10 relaxation in VASP, with any trials of other spin states (2 atoms): 235 s on 8 vCPUs (AMD EPYC)."]}